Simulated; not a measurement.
{"formula": "YbVO4", "space_group": "I4_1/amd", "property": "a calculation that gave no result", "of": "the optical frequencies, with the atoms that move in each", "method": {"name": "lattice dynamics at Γ, starting from the crystal as relaxed in rev-vdW-DF2", "program": "VASP 6.6.1", "in_general": "The harmonic frequencies at the zone centre of the primitive cell are calculated in the ground state's own method and magnetic order, for a metal or an insulator. They leave out the longitudinal shift, anharmonicity and the rest of the zone, so they can't show that a crystal is stable. Against 15 or more crystals' measurements, r²SCAN's and HSE06's highest frequency was typically 2 or 3% off, more if soft. Our DFT code gives the force constants, or VASP the forces on displaced atoms, from which our own scripts take them. The scripts impose the crystal's symmetry and the acoustic sum rule, and find the modes."}, "notes": ["Its times may leave out other runs that it had begun."], "structure": {"origin_choice": 2, "cell": {"a": 7.089, "c": 6.267}, "sites": [["Yb", "4a", 0, 0.75, 0.125], ["V", "4b", 0, 0.25, 0.375], ["O", "16h", 0, 0.0631, 0.2012]], "relaxed_in": "rev-vdW-DF2", "starting_structure": "a calculated one from the Materials Project"}, "notes_on_the_results": {"notes": ["The electrons did not reach self-consistency in VASP."]}, "run_times": {"this_calculation": ["VASP, rev-vdW-DF2 forces in one displaced cell for Γ phonons, with its SCF unconverged (12 atoms, 576 k-points, spin-polarised): 2.9 h on 16 vCPUs (AMD EPYC)."]}}